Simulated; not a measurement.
{"material": "amorphous SiO₂/largely crystalline HfO₂ with an oxide layer of 50% Mg and 50% Sr, at 10.9×10¹⁴ cations/cm²", "family": "thinner and thicker dipole layers between amorphous silica and largely crystalline hafnia", "design": {"dopant": "Mg", "codopant": "Sr", "share": 50, "cations": 12}, "added_cations_1e14_per_cm2": {"Mg": 5.44, "Sr": 5.44}, "method": "Learned potentials made this structure. NEP89 quenched the two films, and PET-MAD relaxed them, and then, with every mass set to 25 u, melted the middle of the stack at 5000 K, held it at 3200 K for 4.5 ps, cooled it to 1400 K in 9 ps and then to 100 K, and relaxed it. r²SCAN at 500 eV (PAW, Γ point, dipole correction) then relaxed it for up to 12 steps, towards 0.12 eV/Å. Atoms tagged 0 stayed where the potentials put them, and those tagged 2 moved as one body. The undoped stacks' and crystalline oxides' values were calculated beforehand in the DFT code, with the same PAW files. A threshold shift is the vacuum step of a blank, which is the same stack with a layer of HfO₂, less this stack's. The blank's layer has as many cations as this one. What HSE06 adds to the blank is taken from a blank with eight. No cell was tested for whether bonds still join the silica to the hafnia.", "check_against_measurements": "At this dose the method failed its check. With La, Al and Y, mean shifts from the blank were 0.37 V off, where predicting no shift gives 0.29, though the three came out in the measured order. From the stack with no layer, which wasn't the check's zero, they were 0.20 V off. The measured values were interpolated or scaled from other doses, and the other elements and quantities are unchecked at this one. Measured with Mg alone, in other stacks: −0.2 V (Ritzenthaler et al., ICICDT 2015) and −0.5 V (Sato et al., VLSI Symposium 2008), both at unknown doses. Measured with Sr alone, in other stacks: the most negative of five caps of unknown dose (Kirsch et al., Applied Physics Letters, 2008), whose shifts were 0.25 to 0.6 V in size (Sivasubramani et al., VLSI Symposium 2007).", "limits": "There is no silicon channel, gate metal or fixed charge, and the layer was put at the interface by hand. The potentials have no explicit long-range electrostatics. PET-MAD's energies favour large dipoles more than r²SCAN's do, so it probably exaggerates differences between layers. The slab's free faces can set its gap. The melt's height is fixed by an assumed volume for each oxide, which the added thickness mostly repeats.", "note": "This is one small glass. Its step scatters from glass to glass by 0.6 to 1.2 V, depending on the layer, so only the mean of many is a prediction. A state's shares are as the DFT code divides it among the atoms, and another division would give other shares.", "zero_of_the_shifts": "The blank only adds HfO₂ to HfO₂, which should shift nothing, yet its vacuum step lies 0.41 ± 0.05 V from that of the stack with no layer, for an unknown cause. So the zero of these shifts is unsure by about that much, and those from the blank were mostly more negative than the measured ones.", "threshold_shift_of_all_cells_V": {"mean": -1.234, "standard_error": 0.091, "cells": 128, "mean_from_the_stack_with_no_layer": -0.824}, "r2SCAN": {"vacuum_step_hafnia_less_silica_eV": 0.302, "slab_gap_eV": 3.535, "highest_filled_state_shares": {"O": 0.96, "Si": 0.0, "Hf": 0.04, "Sr": 0.0, "Mg": 0.0}, "lowest_empty_state_shares": {"O": 0.61, "Si": 0.08, "Hf": 0.03, "Sr": 0.14, "Mg": 0.14}, "threshold_shift_V": -1.538, "largest_force_left_eV_per_angstrom": 1.003, "dopants": {"Mg": {"effective_coordination_number": 3.71, "oxygen_bond_angstrom": 1.972, "share_of_its_oxygens_on_Si": 0.67, "share_of_its_oxygens_on_Hf": 0.33}, "Sr": {"effective_coordination_number": 5.52, "oxygen_bond_angstrom": 2.556, "share_of_its_oxygens_on_Si": 0.62, "share_of_its_oxygens_on_Hf": 0.41}}, "Si_O_Si_bridges": 40, "oxygens_on_one_Si": 16, "O_O_bonds": 0}, "structure_from_the_learned_potentials": {"cell_angstrom": [10.5, 10.5, 30.0], "elements": "O Si O O Si Si O O O O O Si O Si O Si O O Si O O O O Si Si O Si O Si O Si O O O Si Si O O Si O O O Si O Si O Si Si Si O O O Si Si O O O Si O O O O O O O Si O O O O O O O O O Hf Hf O O O O O O O O Hf O O O O O O O Hf O O O O O O Hf Hf O O O O Hf O Hf Hf O O O Hf Hf O O O O Hf O O O Hf O Hf O O O Hf Hf Hf O Hf O Hf O Hf Hf Hf Hf O O Hf O Sr O Sr Mg Sr O O O Mg O Mg O Sr Mg Sr Mg Sr O O O Mg O O", "tags": "100000110010011000101101101111001010101110010001001100001110001000001010212211122222122112221212211112211111122111121221112122222222221111221111111111111111111111111111", "positions_angstrom": [[8.424, 9.603, 9.933], [5.124, 1.172, 6.485], [5.323, 3.706, 8.823], [8.865, 1.651, 6.188], [7.66, 2.62, 6.707], [10.136, 1.412, 7.158], [5.13, 6.857, 12.365], [4.026, 0.376, 10.606], [8.237, 4.099, 6.455], [4.528, 6.225, 8.829], [10.088, 9.233, 11.841], [8.641, 9.618, 8.315], [7.549, 8.554, 5.464], [4.777, 1.371, 11.631], [3.694, 2.594, 11.866], [0.167, 6.698, 8.849], [8.772, 8.165, 7.613], [3.753, 8.69, 9.29], [2.987, 10.083, 9.693], [9.89, 0.076, 8.037], [9.847, 3.676, 10.832], [5.476, 0.918, 12.947], [0.75, 8.021, 8.053], [6.497, 6.779, 11.346], [1.188, 9.606, 12.232], [2.434, 0.303, 8.349], [5.461, 6.278, 13.914], [6.837, 5.298, 10.941], [2.512, 3.405, 11.152], [3.266, 4.548, 10.244], [5.025, 7.752, 8.874], [9.002, 6.321, 5.645], [6.018, 1.94, 10.601], [10.246, 2.674, 8.187], [2.095, 9.779, 16.64], [6.013, 2.256, 9.02], [1.098, 0.458, 13.02], [3.163, 4.462, 7.426], [10.488, 2.518, 9.846], [1.535, 4.259, 12.157], [4.005, 6.287, 14.626], [3.552, 1.296, 6.105], [1.809, 5.321, 7.124], [1.85, 8.27, 12.89], [9.44, 5.14, 6.673], [1.423, 5.681, 8.677], [2.34, 0.419, 6.739], [10.376, 4.17, 12.374], [8.935, 7.883, 6.005], [7.305, 10.165, 7.591], [1.823, 9.592, 10.69], [1.194, 0.601, 16.379], [4.047, 4.688, 8.818], [1.264, 8.144, 6.504], [5.156, 1.198, 8.123], [0.493, 4.634, 6.403], [6.088, 7.798, 10.089], [9.13, 10.438, 11.172], [9.968, 1.109, 10.412], [9.471, 5.82, 8.151], [0.996, 1.225, 6.334], [10.416, 8.448, 5.6], [9.833, 3.112, 13.459], [2.024, 6.709, 6.257], [6.22, 2.295, 5.995], [6.49, 9.203, 6.542], [7.465, 2.416, 8.311], [5.609, 8.139, 7.398], [0.159, 6.975, 10.382], [2.268, 9.375, 6.217], [1.601, 2.546, 10.129], [5.518, 10.246, 5.808], [4.3, 5.104, 24.486], [2.796, 3.709, 18.649], [6.784, 10.353, 22.719], [8.259, 3.353, 24.106], [9.205, 6.819, 20.381], [8.124, 8.574, 20.428], [6.464, 7.336, 14.712], [1.534, 3.35, 22.72], [4.302, 8.602, 24.483], [6.781, 3.354, 22.723], [9.506, 3.362, 22.518], [4.302, 1.603, 24.483], [10.484, 10.108, 18.788], [5.669, 5.104, 23.013], [4.259, 10.355, 22.526], [8.95, 6.284, 15.74], [7.963, 6.642, 18.571], [1.534, 6.85, 22.722], [1.86, 1.598, 24.533], [9.554, 1.605, 24.472], [6.244, 5.177, 17.047], [0.42, 5.1, 23.005], [0.147, 8.569, 20.868], [7.114, 8.604, 24.534], [1.859, 5.098, 24.535], [5.38, 10.467, 18.934], [2.85, 5.155, 20.683], [0.075, 1.592, 20.824], [1.352, 8.516, 19.161], [0.424, 8.599, 23.003], [4.255, 6.855, 22.528], [8.1, 5.081, 20.586], [5.389, 3.297, 18.956], [2.987, 1.563, 20.412], [6.612, 5.016, 19.147], [5.441, 1.59, 20.935], [7.224, 6.826, 16.645], [0.424, 1.599, 23.002], [7.114, 1.602, 24.533], [7.903, 0.054, 18.81], [8.888, 0.542, 15.38], [9.295, 10.41, 20.393], [3.934, 3.392, 20.38], [1.86, 8.601, 24.534], [2.631, 6.822, 18.764], [6.783, 6.853, 22.724], [1.536, 10.35, 22.717], [6.683, 1.646, 19.331], [6.904, 8.717, 17.051], [5.38, 5.122, 20.823], [9.552, 5.105, 24.479], [9.302, 3.329, 20.395], [9.554, 8.602, 24.474], [8.26, 6.851, 24.107], [4.254, 3.358, 22.528], [9.507, 6.854, 22.518], [7.112, 5.103, 24.536], [3.005, 3.349, 24.112], [8.26, 10.351, 24.104], [5.671, 1.602, 23.012], [9.51, 10.354, 22.518], [3.006, 10.349, 24.11], [2.851, 8.679, 20.552], [1.377, 5.102, 19.12], [5.394, 8.639, 20.854], [6.617, 8.803, 19.063], [3.006, 6.849, 24.112], [5.672, 8.603, 23.011], [4.031, 10.374, 20.437], [5.414, 6.917, 18.898], [0.132, 5.127, 20.845], [4.009, 6.882, 20.385], [0.002, 3.539, 18.792], [1.493, 1.638, 18.62], [1.112, 5.196, 16.971], [9.501, 3.803, 16.636], [2.996, 7.953, 14.402], [2.594, 6.885, 11.014], [0.05, 6.881, 18.842], [7.899, 3.283, 18.707], [9.723, 5.608, 12.741], [9.495, 7.332, 11.751], [3.218, 9.312, 15.624], [8.138, 6.168, 13.865], [7.678, 7.46, 12.266], [3.724, 5.263, 16.921], [9.931, 1.133, 13.838], [7.336, 3.32, 12.223], [9.883, 10.3, 16.861], [6.922, 10.02, 14.397], [6.461, 5.0, 13.819], [8.087, 1.658, 20.747], [0.9, 8.572, 16.808], [0.098, 6.807, 16.805], [2.65, 9.88, 18.217], [8.382, 0.589, 12.417]]}, "structure_after_r2SCAN": {"cell_angstrom": [10.5, 10.5, 30.0], "elements": "O Si O O Si Si O O O O O Si O Si O Si O O Si O O O O Si Si O Si O Si O Si O O O Si Si O O Si O O O Si O Si O Si Si Si O O O Si Si O O O Si O O O O O O O Si O O O O O O O O O Hf Hf O O O O O O O O Hf O O O O O O O Hf O O O O O O Hf Hf O O O O Hf O Hf Hf O O O Hf Hf O O O O Hf O O O Hf O Hf O O O Hf Hf Hf O Hf O Hf O Hf Hf Hf Hf O O Hf O Sr O Sr Mg Sr O O O Mg O Mg O Sr Mg Sr Mg Sr O O O Mg O O", "tags": "100000110010011000101101101111001010101110010001001100001110001000001010212211122222122112221212211112211111122111121221112122222222221111221111111111111111111111111111", "positions_angstrom": [[8.395, 9.596, 9.907], [5.124, 1.172, 6.485], [5.323, 3.706, 8.823], [8.865, 1.651, 6.188], [7.66, 2.62, 6.707], [10.136, 1.412, 7.158], [5.029, 6.797, 12.073], [3.975, 0.374, 10.645], [8.237, 4.099, 6.455], [4.528, 6.225, 8.829], [9.973, 9.348, 11.846], [8.641, 9.618, 8.315], [7.549, 8.554, 5.464], [4.685, 1.449, 11.614], [3.589, 2.644, 11.84], [0.167, 6.698, 8.849], [8.772, 8.165, 7.613], [3.753, 8.69, 9.29], [2.958, 10.069, 9.702], [9.89, 0.076, 8.037], [9.802, 3.74, 10.79], [5.365, 1.168, 12.986], [0.75, 8.021, 8.053], [6.502, 6.723, 11.229], [1.079, 9.675, 12.196], [2.434, 0.303, 8.349], [5.209, 6.402, 13.693], [6.929, 5.224, 10.984], [2.432, 3.454, 11.108], [3.231, 4.56, 10.212], [5.025, 7.752, 8.874], [9.002, 6.321, 5.645], [5.95, 1.954, 10.595], [10.246, 2.674, 8.187], [1.565, 10.195, 16.192], [6.013, 2.256, 9.02], [1.051, 0.561, 12.924], [3.163, 4.462, 7.426], [10.423, 2.551, 9.845], [1.48, 4.353, 12.096], [3.682, 6.335, 14.248], [3.552, 1.296, 6.105], [1.809, 5.321, 7.124], [1.618, 8.289, 12.862], [9.44, 5.14, 6.673], [1.423, 5.681, 8.677], [2.34, 0.419, 6.739], [10.314, 4.271, 12.306], [8.935, 7.883, 6.005], [7.305, 10.165, 7.591], [1.766, 9.595, 10.67], [0.68, 1.044, 15.851], [4.047, 4.688, 8.818], [1.264, 8.144, 6.504], [5.156, 1.198, 8.123], [0.493, 4.634, 6.403], [6.19, 7.757, 9.971], [8.988, 10.506, 11.154], [9.848, 1.171, 10.404], [9.471, 5.82, 8.151], [0.996, 1.225, 6.334], [10.416, 8.448, 5.6], [9.818, 3.234, 13.432], [2.024, 6.709, 6.257], [6.22, 2.295, 5.995], [6.49, 9.203, 6.542], [7.465, 2.416, 8.311], [5.609, 8.139, 7.398], [0.141, 7.007, 10.373], [2.268, 9.375, 6.217], [1.534, 2.564, 10.114], [5.518, 10.246, 5.808], [3.893, 5.594, 24.08], [2.39, 4.086, 18.262], [6.377, 10.842, 22.313], [7.852, 3.843, 23.7], [8.839, 7.257, 19.975], [7.746, 9.046, 19.964], [5.979, 7.642, 14.442], [1.127, 3.839, 22.314], [3.895, 9.091, 24.077], [6.374, 3.844, 22.317], [9.099, 3.851, 22.112], [3.895, 2.092, 24.077], [10.103, 10.59, 18.468], [5.262, 5.594, 22.607], [3.852, 10.845, 22.12], [8.589, 6.539, 15.453], [7.62, 6.989, 18.182], [1.127, 7.339, 22.316], [1.453, 2.087, 24.127], [9.147, 2.095, 24.066], [5.752, 5.63, 16.709], [0.014, 5.59, 22.599], [-0.248, 9.014, 20.472], [6.707, 9.094, 24.128], [1.452, 5.587, 24.129], [5.015, 10.939, 18.501], [2.481, 5.617, 20.241], [-0.326, 2.085, 20.416], [0.965, 8.983, 18.792], [0.017, 9.089, 22.597], [3.848, 7.345, 22.122], [7.699, 5.536, 20.231], [4.971, 3.741, 18.499], [2.594, 2.017, 20.021], [6.222, 5.477, 18.778], [5.048, 2.089, 20.514], [6.868, 7.19, 16.295], [0.017, 2.089, 22.596], [6.708, 2.092, 24.127], [7.571, 0.572, 18.345], [8.527, 1.203, 15.221], [8.884, 10.901, 20.024], [3.549, 3.838, 19.984], [1.453, 9.091, 24.128], [2.24, 7.354, 18.424], [6.376, 7.342, 22.318], [1.13, 10.84, 22.311], [6.302, 2.127, 18.914], [6.807, 9.153, 16.645], [4.978, 5.594, 20.398], [9.146, 5.595, 24.073], [8.916, 3.824, 19.997], [9.147, 9.091, 24.068], [7.853, 7.341, 23.701], [3.847, 3.848, 22.122], [9.1, 7.344, 22.112], [6.705, 5.592, 24.13], [2.598, 3.838, 23.706], [7.853, 10.841, 23.698], [5.264, 2.092, 22.606], [9.103, 10.843, 22.112], [2.599, 10.839, 23.704], [2.479, 9.204, 20.144], [1.057, 5.584, 18.684], [5.024, 9.163, 20.456], [6.246, 9.288, 18.648], [2.599, 7.339, 23.706], [5.265, 9.093, 22.605], [3.679, 10.856, 20.059], [5.112, 7.478, 18.539], [-0.245, 5.612, 20.416], [3.638, 7.382, 19.968], [-0.375, 4.032, 18.378], [1.051, 2.072, 18.299], [0.904, 5.639, 16.527], [9.111, 4.063, 16.265], [2.693, 8.011, 14.449], [2.556, 6.87, 11.134], [-0.323, 7.336, 18.418], [7.508, 3.765, 18.309], [9.679, 5.702, 12.681], [9.458, 7.44, 11.711], [2.719, 9.662, 15.247], [7.98, 6.167, 13.623], [7.604, 7.492, 12.177], [3.474, 4.849, 16.302], [10.258, 1.388, 14.196], [7.272, 3.132, 12.405], [9.202, 10.686, 16.731], [6.828, 10.243, 14.22], [6.256, 5.146, 13.791], [7.681, 2.139, 20.342], [0.342, 9.043, 16.381], [-0.256, 7.178, 16.414], [2.141, 10.373, 17.736], [8.068, 0.629, 12.267]]}, "run_times": ["melt and quench of 2 cells with the learned potential PET-MAD, 64 runs (168 atoms): 3,238 to 5,884 s each on 4 vCPUs (AMD EPYC, Intel Xeon).", "r²SCAN relaxation, 128 runs (168 atoms): 125 to 979 s each on 16 vCPUs (AMD EPYC, Intel Xeon).", "HSE06 single point, 4 runs (168 atoms): 448 to 914 s each on 16 vCPUs (AMD EPYC, Intel Xeon)."]}